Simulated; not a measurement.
{"step": "TaNBr3* → TaNBr2* + Br*", "face": "ε-TaN(10-11)", "about": "Part of a network of reactions for the thermal atomic layer deposition of TaN on itself. The slab was cut from the crystal at rev-vdW-DF2's lattice (a = 5.210, c = 2.913 Å), and is 9.2 Å thick, with its lowest 58% of atoms held and N outermost. In rev-vdW-DF2 it had the lowest surface energy of 12 endings with the film's own formula, of 4 low-index faces that aren't polar, each in its smallest cell. In rev-vdW-DF2's tests of this slab with Cl, CO and an adatom, a finer k-mesh than the energies' moved an energy of adsorption by up to 0.02 eV (0.7%), a wider cell (where the site was the same) by 0.006 eV (0.3%), and more held layers by 0.03 eV (1.1%), where the percentages are of those energies' mean size. Vibrations are taken on a rigid slab, so by the reduced mass the stretch of a bond to one of its N, other than H's, can be a quarter or more too low. The film is taken to be this form of the crystal, though it may grow in another, or be amorphous.", "method": "Plane-wave PAW DFT in our DFT code. rev-vdW-DF2 made the structures and vibrations, from starts that learned potentials proposed, and r²SCAN+rVV10, optB88-vdW and RPBE are single points on those structures. optB88-vdW is close kin to rev-vdW-DF2, so their agreement shows little, and RPBE has no dispersion, so it binds large fragments too weakly. A star marks what is adsorbed. Each fragment is alone in its cell on a clean face, where a film that grows is crowded and rough. Energies are electronic, with no zero-point energy unless they say so. The slab is Ta48N48, with its lowest 56 atoms held, in a cell of 1.12 nm² by 27.5 Å, with a dipole correction. Its k-mesh is 2×2 shifted for structures and 3×3 shifted for energies, which are extrapolated from a Gaussian smearing of 0.2 eV. Each energy had a search for lower electronic states. rev-vdW-DF2's also tested for a magnet, and the other methods have spin only where it found one. Wavenumbers are with the slab held still, so by the reduced mass the stretch of a bond to one of its atoms is too low, by up to about half where that atom is much the lighter. Reactants and products are each at their lowest found, and apart, from runs that aren't among those timed here. Atoms count as bonded within 1.22 times the sum of their covalent radii plus 0.1 Å, and hollows of different stacking aren't told apart.", "search": "The learned potential PET-MAD began 18 scans and 40 guesses with the bonds half made, and refined the lowest, which it also tried at 24 other places. Another learned potential climbed from 32 copies of the lowest tops. DFT tried 3 of the lowest paths, and a lower one may exist. Moves between sites and conformers are taken to be faster than the step. One calculator jumped between all these structures, which is the likely cause of any warning on its trajectory's energy.", "known_errors": ["Against 15 barriers of small molecules on Ru, Rh, Ir and NiAl, derived from measurements (three are those of functionals that match molecular beams, one of them RPBE), the mean absolute error was 0.41 eV (46% of the mean size) in rev-vdW-DF2, 0.50 (55%) in r²SCAN+rVV10, 0.35 (39%) in optB88-vdW and 0.16 (18%) in RPBE. On average rev-vdW-DF2 put the 7 from the gas 0.56 eV (77%) too low, the 5 splittings on the surface 0.29 eV (31%) too low and the 3 recombinations 0.28 eV (22%) too high. In rev-vdW-DF2, 29 differences between them of over 0.2 eV (0.87 on average) were 58% off, and 86% had the right sign. So rev-vdW-DF2 missed our pass mark (0.2 eV and 25%, with differences under 50% off and 85% right in sign). RPBE met it. Trends between faces are barely tested. No measured case had a halogen, a precursor or a large ligand, or was on Mo or a silicide.", "In all 26 whole reactions that were checked against tabulated enthalpies (of metal halides, carbonyls and RuO₄), all four methods put the way from the gaseous precursor to the film too far uphill, by a mean 1.6 to 1.9 eV a molecule (47% to 57% of the mean size). Their spread doesn't show this error, and how it's shared among the steps is unknown.", "A random 162 steps were searched again on PET-MAD alone, about three times as hard and from another seed. In rev-vdW-DF2 its top was over 0.1 eV lower (about 14% of a typical barrier) in 24, and that much higher in 11. Only 10 of the lower ones were converged saddles that lead to the products, and those were at most 0.5 eV lower.", "As a test of the program alone, VASP made r²SCAN+rVV10 single points on the same structures for 1099 steps of smaller fragments without spin. Its barriers differed from our DFT code's by a mean 0.004 eV (0.6% of their mean size), and by at most 0.03."], "outcome": "In DFT a rough band between a minimum of the reactants and one of the products showed no saddle above both, so the top is the highest minimum on it.", "top_above_the_reactants_eV": {"rev-vdW-DF2": 0.0, "r²SCAN+rVV10": 0.0, "optB88-vdW": 0.0, "RPBE": 0.0, "range": "0.00 eV, of values near zero (0.00 eV without RPBE)"}, "reaction_energy_eV": {"rev-vdW-DF2": -0.64, "r²SCAN+rVV10": -0.75, "optB88-vdW": -0.66, "RPBE": -0.63, "range": "0.12 eV, 18% of their mean size (0.11 eV without RPBE)", "signs": "agree"}, "rates": {"about": "By transition-state theory, at kT/h over the highest in free energy of the top and the two sides, with no tunnelling, diffusion or count of equivalent paths. Where two fragments meet, a constant is per site, and is to be multiplied by both coverages. The adsorbate's atoms vibrate harmonically on a rigid slab, with imaginary modes and those under 50 cm⁻¹ raised to that, which understates the entropy of what is loosely bound.", "°C": [200, 300, 400], "forward": {"rev-vdW-DF2_zero_point_change_to_the_top_eV": 0.0, "rev-vdW-DF2_prefactor_over_the_top_at_300_°C_per_s": "1.2e+13", "log10_rate_constant_per_s": {"rev-vdW-DF2": [13.0, 13.1, 13.1], "r²SCAN+rVV10": [13.0, 13.1, 13.1], "optB88-vdW": [13.0, 13.1, 13.1], "RPBE": [13.0, 13.1, 13.1], "range": [0.0, 0.0, 0.0], "range_without_RPBE": [0.0, 0.0, 0.0]}}, "backward": {"rev-vdW-DF2_zero_point_change_to_the_top_eV": 0.01, "rev-vdW-DF2_prefactor_over_the_top_at_300_°C_per_s": "8.1e+12", "log10_rate_constant_per_s": {"rev-vdW-DF2": [5.9, 7.2, 8.1], "r²SCAN+rVV10": [4.8, 6.3, 7.3], "optB88-vdW": [5.8, 7.1, 8.0], "RPBE": [6.1, 7.3, 8.2], "range": [1.3, 1.0, 0.9], "range_without_RPBE": [1.1, 0.9, 0.8]}}}, "in_rev-vdW-DF2": {"apart": {"TaNBr3*": "Ta to 1 N and 2 Ta; Br to 1 Ta (×2); N to 2 Ta", "TaNBr2*": "Ta to 1 N and 4 Ta; Br to 1 Ta; N to 2 Ta", "Br*": "Br to 2 Ta"}, "along_the_path": {"before": {"eV_against_the_top_on_the_structures_mesh": 0.0, "parting_Ta1–Br4_Å": 2.82, "bonded": "Ta to 1 N and 2 Ta; Br to 1 Ta (×2); N to 2 Ta"}, "top": {"eV_against_the_top_on_the_structures_mesh": 0.0, "parting_Ta1–Br4_Å": 2.82, "bonded": "Ta to 1 N and 2 Ta; Br to 1 Ta (×2); N to 2 Ta"}, "after": {"eV_against_the_top_on_the_structures_mesh": -0.17, "parting_Ta1–Br4_Å": 4.18, "bonded": "Ta to 1 N and 2 Ta; Br to 1 Ta; Br to 2 Ta; N to 2 Ta"}}, "at_the_top": {"bonds_to_the_slab_Å": {"Ta1–N(s)": [2.02], "Ta1–Ta(s)": [2.93, 3.26], "Br3–Ta(s)": [2.69], "Br4–Ta(s)": [2.7], "N5–Ta(s)": [2.1, 2.22]}, "own_bonds_Å": {"Ta1–Br2": 2.5, "Ta1–Br3": 2.59, "Ta1–Br4": 2.82, "Ta1–N5": 1.85}, "bader_charge_e": -0.96, "bader_charges_e": {"Ta1": 2.11, "Br2": -0.54, "Br3": -0.53, "Br4": -0.57, "N5": -1.43}, "work_function_eV": {"clean": 4.28, "with_it": 4.79}, "d_band_centre_of_the_bonded_atoms_when_clean_eV": 0.86, "largest_move_of_a_slab_atom_Å": 0.12, "wavenumbers_cm-1": "33 36 47 54 73 110 130 133 149 160 199 247 292 427 830", "structure_Å": "Ta1 0.00 0.00 1.62; Br2 0.17 0.63 4.04; Br3 -1.90 -1.70 2.08; Br4 2.81 0.00 1.86; N5 -0.58 1.46 0.65; Ta(s) 0.00 0.50 -1.26; Ta(s) -1.27 -2.12 -0.50; N(s) 0.52 -1.17 0.06; Ta(s) 4.09 0.52 -0.47; Ta(s) -1.26 3.10 -0.48"}}, "notes": ["Another path has a saddle in rev-vdW-DF2, at +0.12 eV from this top."], "run_times": ["a search for a fragment's poses with the learned potential PET-MAD (101 atoms): 716 s on 16 vCPUs (Intel Xeon).", "a search for a step's saddles with the learned potential PET-MAD (101 atoms): 803 s on 16 vCPUs (Intel Xeon).", "rev-vdW-DF2 search for a saddle and its ends in our DFT code, with the learned potential PET-MAD choosing the steps, 2 runs (101 atoms): 930 to 3,071 s each on 16 vCPUs (AMD EPYC).", "rev-vdW-DF2 relaxation of a slab in our DFT code (96 atoms): 72 s on 16 vCPUs (AMD EPYC).", "rev-vdW-DF2 single point on a slab in our DFT code, with a search for lower electronic states, 3 runs (96 to 101 atoms): 88 to 674 s each on 16 vCPUs (AMD EPYC, Intel Xeon).", "r²SCAN+rVV10 single point on a slab in our DFT code, with a search for lower electronic states, 2 runs (96 to 101 atoms): 280 to 853 s each on 16 vCPUs (AMD EPYC, Intel Xeon).", "optB88-vdW single point on a slab in our DFT code, with a search for lower electronic states, 2 runs (96 to 101 atoms): 101 to 127 s each on 16 vCPUs (AMD EPYC, Intel Xeon).", "RPBE single point on a slab in our DFT code, with a search for lower electronic states, 2 runs (96 to 101 atoms): 79 to 103 s each on 16 vCPUs (Intel Xeon).", "searches for saddles and their ends with a learned potential, and not DFT (101 atoms): 24 s on one shared H100.", "rev-vdW-DF2 force constants of an adsorbate by finite differences in our DFT code (101 atoms): 927 s on 16 vCPUs (Intel Xeon)."]}